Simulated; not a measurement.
{"formula": "BaGa2Ge2O8", "space_group": "P2_1/c", "property": "point defect", "of": {"defect": "Al on Ge's site", "site": ["Ge", "4e", 0.0628, 0.0835, 0.7355]}, "method": {"name": "r²SCAN supercell at one k-point, searched from several starting structures in PBEsol, relaxed in VASP, given its energies by single points in our DFT code, corrected for its size, and set against HSE06's band edges", "program": "VASP 6.6.1 for the supercells' structures, with our DFT code for their energies, our DFT code for the band edges and the permittivity, and pydefect 0.10.1 for the correction", "known_error": "Twenty-four acceptors' levels were 0.26 eV from measured ones on average, and mostly too deep, and localised holes were up to 0.8 eV too deep; formation energies were 0.5 eV off for Schottky and Frenkel pairs, nearly all in halides, and a like calculation of neutral oxygen vacancies was 0.8 eV off. All those tests but the oxygen vacancies' had VASP's energies for the supercells, and not our DFT code's. The cells weren't relaxed again in our DFT code, which would usually change the energies only slightly. A capture's relaxation and emission peak are more sensitive to that."}, "notes": ["Charges from +1 to −1 were calculated, in a supercell of 104 atoms whose images lie 12.8 Å apart. There, at one mean-value k-point, away from Γ, VASP relaxed nine defect structures with PBEsol, and then, with r²SCAN, the best at each charge that the defect held. A relaxation stops, often at its first step in the second functional, once it is predicted to gain under 4 meV more in the first or 8 meV in the second, and that gain is counted. One that runs out of steps may have up to 50 meV left. The size correction (after Kumagai and Oba) uses a static permittivity of 7.1 to 7.3 by axis. Of two sites it is on the one that is lowest at a charge of −1, by 0.14 eV in PBEsol. Its other charges were started only there, and on another site its levels may differ.", "The remaining notes are on the crystal's structure and ground state.", "The gap in r²SCAN is typically 20 to 30% too narrow, by our tests."], "caution": "Some of these results are doubtful; see the notes after them.", "structure": {"cell": {"a": 8.794, "b": 9.954, "c": 9.372, "beta": 90.32}, "sites": [["Ba", "4e", 0.2499, 0.0879, 0.1087], ["Ga", "4e", 0.0712, 0.6919, 0.0615], ["Ga", "4e", 0.4328, 0.0798, 0.7288], ["Ge", "4e", 0.0628, 0.0835, 0.7355], ["Ge", "4e", 0.4386, 0.6961, 0.065], ["O", "4e", 0.006, 0.0771, 0.3027], ["O", "4e", 0.0587, 0.6336, 0.6257], ["O", "4e", 0.0629, 0.1916, 0.5898], ["O", "4e", 0.2447, 0.0879, 0.8137], ["O", "4e", 0.2609, 0.6433, 0.0065], ["O", "4e", 0.4297, 0.1906, 0.5746], ["O", "4e", 0.4411, 0.6363, 0.624], ["O", "4e", 0.4928, 0.0896, 0.2992]], "relaxed_in": "r²SCAN", "starting_structure": "a measured one from the Crystallography Open Database"}, "values": {"host_band_gap_eV": 5.32, "stable_charges": [0, -1], "further_charges_may_be_stable": true, "transition_levels": [{"charges": "0/-1", "above_valence_band_eV": 2.09, "below_conduction_band_eV": 3.23, "kind": "hole localised at the defect"}], "formation_energy_with_fermi_level_at_valence_band_top_eV": {"0": 1.77, "-1": 3.86}, "formation_energy_with_fermi_level_in_mid_gap_eV": 1.2, "growth_for_these_energies": {"favours_the_defect": "most", "chemical_potentials_from_elements_at_0_K_eV": {"Al": -6.62, "Ge": -3.47}, "in_equilibrium_with": ["O₂ gas at 1000 K and 1 bar", "solid Ga₂O₃ from the Materials Project", "solid Ba₃Ga₁₀GeO₂₀ (structure by analogy)", "solid BaAl₂Ge₂O₈ from the Materials Project"]}, "unpaired_electrons": {"0": 1, "-1": 0}, "capture_of_a_carrier": {"charge_before": 0, "captures": "electron", "zero_phonon_line_eV": 3.23, "relaxation_energy_eV": 1.27, "mean_phonon_energy_meV": 59, "huang_rhys_factor": 21.5, "classical_barrier_to_nonradiative_capture_eV": 0.76, "emission_peak_if_radiative_eV": 1.96, "emission_width_at_300_K_eV": 0.71}}, "ground_state": {"method": "r²SCAN", "program": "our DFT code", "energy_above_hull_meV_per_atom": 0, "magnetic_order": "none"}, "notes_on_the_results": {"notes": ["Aligned by the mean electrostatic potential, HSE06's valence-band top lies 0.83 eV below r²SCAN's, and its conduction-band bottom 0.38 eV above r²SCAN's, whose gap is 4.11 eV with the supercell's settings. Unless it is said below, a deep level stays put while those edges move, so its depth changes by that edge's shift.", "The formation energies and levels are from single points in our DFT code with r²SCAN, at the same k-point, on the structures that VASP relaxed: the perfect cell's and the defect's at charges of +1, 0 and −1, and also as the trapped hole distorts it. The elements' energies are our DFT code's too, as the chemical potentials are. The structures, the spins, the orbitals that decide which states count and the relaxation that follows a capture are VASP's. So are r²SCAN's own gap and band edges above, and the energy by which the perfect crystal traps a carrier, which therefore compares only roughly with the energies here.", "At the level (0/−1) the hole is localised on a single O (one with 1 Al, 1 Ba and 1 Ga neighbours). Its energy is taken from the orbital that it empties, in the distorted cell with that orbital filled, since r²SCAN would spread it out, and moves with the valence-band top from r²SCAN to HSE06. It isn't known whether the defect can turn positive, since no starting structure put a second hole into the first one's distortion.", "At a charge of −1, it has 4 O at 1.75 Å, where Ge had 4 O at 1.75 Å. At a charge of 0 the defect has the localised hole. 84% of its orbital is on one O. The O's bond to Al, of 1.73 Å, lengthens by 0.10 Å, its bond to Ga, of 1.79 Å, lengthens by 0.11 Å, and its bond to Ba, of 2.66 Å, lengthens by 0.26 Å.", "At a charge of 0 the defect can capture an electron from the conduction-band bottom, which frees 3.23 eV. The atoms then move, by 3.3 amu^½ Å in mass-weighted distance, and give 1.27 eV to phonons, so the emission peaks at 1.96 eV. Of that relaxation, 0.35 eV is the correction for the cell's size, mostly for the ions' polarisation beyond it. The motion and its forces are only those within the cell. By the forces that set off that motion, the phonons' mean energy is 59 meV, and so the Huang–Rhys factor is 22. That makes the band 0.64 eV wide at half its height in the cold, and 0.71 eV at 300 K. The two states' parabolas cross 0.76 eV up, which is the classical barrier to capture without light. Any error in HSE06's gap passes into these energies. Stiff modes rule the phonons' mean energy, so the Huang–Rhys factor is a lower bound. In our tests in GaN, this method's emission peaks were 0.15 to 0.9 eV too low.", "These further numbers aren't settled. A state at a charge of +1 isn't counted, since this method can't put a further, loosely held hole on the same footing as the trapped first one. If it is counted, then by r²SCAN's own states, at +1, 0 and −1, without the trapped one, (+1/0) lies 0.48 eV above the valence-band top.", "By this method a hole also traps itself in the perfect crystal, by 0.92 eV, so no more than the rest of its depth binds it to the defect.", "O₂ is taken as no richer than at 1000 K and 1 bar, and all else is at 0 K. With the Fermi level less than 1.46 eV below the conduction-band bottom its energy is below zero, so it would form until it had pushed the Fermi level back.", "Only the nearest neighbours are listed, so longer bonds may be left out. HSE06 often makes so wide a gap too narrow, by a few tenths of an eV or, in the widest, by over 2 eV, so levels may lie further from one edge or both than is given, and one just inside the true gap may be missed. The edges' error also passes into the formation energies of charged states, and of those with a shallow or localised carrier.", "The remaining notes are on the crystal's structure and ground state.", "An estimate puts this formula's other structure higher. It rests on a stored DFT result in our DFT code's r²SCAN+rVV10, shifted by a fit to the scale of our DFT code's r²SCAN. Only the shift depends on a structure that a learned potential relaxed."]}, "run_times": {"this_property": ["Our DFT code, r²SCAN single point (52 atoms, 16 k-points): 18 s on 16 vCPUs (AMD EPYC).", "Our DFT code, r²SCAN single point, 5 runs (104 atoms, 1 k-point): from 62 s to 5.2 min (spin-polarised) on 4 vCPUs (Intel Xeon), summing to 13 min.", "Our DFT code, HSE06 single point with band energies (52 atoms, 8 k-points, bands at 1 k-point): 3.6 min on 32 vCPUs (AMD EPYC).", "Our DFT code, r²SCAN single point with band energies (52 atoms, 24 k-points, bands at 4 k-points): 23 s on 16 vCPUs (AMD EPYC).", "Our DFT code, r²SCAN single point with band energies (52 atoms, 24 k-points, bands at 12 k-points): 2.7 min on 4 vCPUs (Intel Xeon).", "Our DFT code, r²SCAN DFPT Γ-point phonons, permittivity and Born charges with their ground state (52 atoms, 16 k-points, further k-points of its own for the field's response): 4.8 min on 16 vCPUs (AMD EPYC).", "pydefect, finite-size charge corrections, 19 runs: 2 to 3 s each on 4 vCPUs (AMD EPYC), summing to 46 s.", "Its runs, timed or not, include those on the perfect crystal, and any on an element, but not those behind its hull of competing phases."]}}